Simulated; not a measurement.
{"material": "amorphous SiO₂/largely crystalline HfO₂ with an oxide layer of 75% Mg and 25% Ba", "family": "dipole layers between amorphous silica and largely crystalline hafnia", "design": {"dopant": "Mg", "codopant": "Ba", "share": 25}, "added_cations_1e14_per_cm2": {"Ba": 1.81, "Mg": 5.44}, "method": "Learned potentials made this structure. NEP89 quenched the two films, and PET-MAD relaxed them, and then, with every mass set to 25 u, melted the middle of the stack at 5000 K, held it at 3200 K for 4.5 ps, cooled it to 1400 K in 9 ps and then to 100 K, and relaxed it. r²SCAN at 500 eV (PAW, Γ point, dipole correction) then relaxed it for up to 12 steps, towards 0.12 eV/Å. Atoms tagged 0 stayed where the potentials put them, and those tagged 2 moved as one body. The undoped stacks' and crystalline oxides' values were calculated beforehand in the DFT code, with the same PAW files. A threshold shift is the vacuum step of a blank, which is the same stack with a layer of HfO₂, less this stack's.", "check_against_measurements": "This method missed its check: for six elements, differences between mean shifts were 0.32 V off, where 0.25 was allowed and predicting no change gives 0.44. That supports a large change's direction, and not its size. The other quantities are unchecked. No measured shift was compared for Ba.", "limits": "There is no silicon channel, gate metal or fixed charge, and the layer was put at the interface by hand. The potentials have no explicit long-range electrostatics. PET-MAD's energies favour large dipoles more than r²SCAN's do, so it probably exaggerates differences between layers. The slab's free faces can set its gap. The melt's height is fixed by an assumed volume for each oxide, which the added thickness mostly repeats.", "note": "This is one small glass. Its step scatters from glass to glass by 0.6 to 1.2 V, depending on the layer, so only the mean of many is a prediction. A state's shares are as the DFT code divides it among the atoms, and another division would give other shares.", "zero_of_the_shifts": "The blank only adds HfO₂ to HfO₂, which should shift nothing, yet its vacuum step lies 0.26 ± 0.05 V from that of the stack with no layer, for an unknown cause. So the zero of these shifts is unsure by about that much, and those from the blank were mostly more negative than the measured ones.", "threshold_shift_of_all_cells_V": {"mean": -0.705, "standard_error": 0.079, "cells": 128, "mean_from_the_stack_with_no_layer": -0.441}, "r2SCAN": {"vacuum_step_hafnia_less_silica_eV": 0.433, "slab_gap_eV": 3.688, "highest_filled_state_shares": {"O": 0.95, "Si": 0.0, "Hf": 0.04, "Mg": 0.0, "Ba": 0.0}, "lowest_empty_state_shares": {"O": 0.68, "Si": 0.27, "Hf": 0.0, "Mg": 0.04, "Ba": 0.01}, "threshold_shift_V": -2.06, "largest_force_left_eV_per_angstrom": 0.232, "dopants": {"Ba": {"effective_coordination_number": 4.76, "oxygen_bond_angstrom": 2.692, "share_of_its_oxygens_on_Si": 0.78, "share_of_its_oxygens_on_Hf": 0.44}, "Mg": {"effective_coordination_number": 4.14, "oxygen_bond_angstrom": 2.029, "share_of_its_oxygens_on_Si": 0.71, "share_of_its_oxygens_on_Hf": 0.48}}, "Si_O_Si_bridges": 38, "oxygens_on_one_Si": 20, "O_O_bonds": 0}, "structure_from_the_learned_potentials": {"cell_angstrom": [10.5, 10.5, 28.0], "elements": "O O O Si O Si Si Si O O O O O O Si O Si Si O O O O O O Si O Si O O Si Si Si O Si O O O Si Si O O O O O O O O Si O O O Si O Si O O O O O O Si O Si O Si O Si O Si O Si O O O O O O O Hf O O O O O O Hf Hf Hf O Hf O Hf O O Hf O O O O O O O O O O Hf O O Hf O O O O Hf O Hf Hf O O O O Hf O Hf O O Hf O O O Hf Hf O O Hf Hf Hf Hf O Hf Hf O O Hf Mg Mg O O Mg Ba O Mg O O Mg O O O Mg Ba", "tags": "1010001111111110011110001100010101011111001110111010111000000010011100001121121121221222111112221212112112221122111122222121122111112122222122211111111111111111", "positions_angstrom": [[5.429, 9.792, 12.227], [4.009, 0.845, 5.636], [2.803, 0.467, 16.401], [4.506, 9.771, 5.751], [3.148, 3.468, 6.103], [2.521, 4.906, 6.7], [6.16, 6.598, 9.992], [9.327, 1.871, 9.665], [3.329, 2.741, 17.241], [3.726, 3.388, 9.961], [3.94, 3.54, 13.54], [0.01, 10.269, 11.972], [4.93, 5.584, 10.284], [1.702, 7.476, 12.333], [2.337, 3.476, 13.62], [4.399, 2.02, 7.996], [7.486, 9.611, 5.942], [5.085, 2.599, 9.338], [7.137, 10.466, 14.512], [1.854, 2.401, 14.821], [8.588, 0.677, 10.464], [7.993, 0.663, 5.801], [10.472, 0.589, 6.186], [8.596, 8.468, 5.528], [4.844, 0.041, 10.886], [6.327, 7.512, 11.29], [9.773, 7.464, 6.084], [3.448, 8.718, 5.04], [9.188, 4.302, 8.213], [2.201, 2.02, 16.356], [3.411, 1.947, 6.698], [6.592, 8.624, 12.5], [0.634, 7.739, 5.194], [3.563, 5.002, 9.653], [2.069, 1.305, 7.357], [8.548, 3.226, 10.317], [1.535, 2.722, 12.379], [9.135, 9.86, 11.244], [1.199, 6.625, 11.018], [6.439, 7.666, 13.808], [2.666, 6.396, 5.992], [0.243, 10.16, 8.581], [9.24, 8.701, 10.076], [6.395, 3.48, 8.902], [2.407, 5.627, 10.528], [9.349, 5.873, 6.011], [5.592, 9.78, 9.667], [8.356, 10.007, 15.391], [1.119, 7.805, 9.833], [8.902, 1.745, 8.079], [5.377, 1.581, 10.567], [9.834, 4.478, 6.725], [7.482, 5.707, 9.676], [9.02, 4.347, 14.343], [0.343, 2.227, 10.044], [1.863, 9.152, 6.88], [10.144, 7.732, 7.661], [6.03, 9.548, 5.169], [9.42, 3.087, 5.92], [0.948, 4.583, 6.874], [9.185, 1.55, 6.479], [3.348, 5.159, 8.057], [7.87, 4.209, 9.216], [7.209, 9.273, 7.505], [2.166, 7.961, 5.766], [3.209, 0.129, 10.968], [10.436, 8.573, 9.011], [8.057, 9.247, 12.27], [1.078, 0.036, 7.241], [4.611, 9.432, 7.349], [5.838, 8.989, 8.303], [5.655, 7.423, 8.692], [5.813, 0.927, 19.362], [6.236, 6.578, 16.786], [1.737, 4.372, 22.908], [1.788, 4.978, 13.825], [3.614, 8.041, 15.633], [4.176, 0.863, 22.958], [7.08, 9.632, 18.773], [8.359, 8.001, 18.574], [1.772, 2.625, 20.951], [0.448, 0.833, 19.32], [1.736, 0.872, 22.904], [6.989, 7.866, 22.909], [6.062, 2.246, 17.182], [5.614, 4.366, 21.435], [0.365, 4.368, 21.432], [8.282, 6.115, 22.532], [0.948, 4.34, 19.146], [9.702, 0.901, 17.649], [8.704, 6.042, 16.954], [1.986, 6.233, 18.845], [0.571, 9.612, 17.247], [4.179, 4.365, 22.959], [5.613, 0.864, 21.436], [9.426, 0.868, 22.96], [8.303, 0.821, 19.146], [1.774, 9.616, 20.95], [7.412, 4.552, 14.792], [9.429, 4.367, 22.958], [9.728, 0.418, 15.248], [0.682, 6.101, 17.356], [9.745, 2.62, 21.142], [0.838, 2.255, 17.217], [0.664, 7.755, 15.375], [8.28, 9.614, 22.534], [9.75, 9.62, 21.145], [4.497, 2.614, 21.145], [7.59, 6.618, 15.215], [8.638, 8.356, 15.533], [7.024, 6.117, 20.949], [9.748, 6.117, 21.139], [0.572, 7.871, 19.256], [4.581, 1.019, 17.754], [8.52, 4.524, 18.977], [9.977, 4.35, 17.536], [8.279, 2.617, 22.535], [4.498, 9.614, 21.142], [7.025, 9.611, 20.951], [6.988, 4.369, 22.905], [1.738, 7.865, 22.902], [1.989, 9.197, 15.526], [1.774, 6.113, 20.946], [9.992, 7.725, 17.237], [10.021, 4.078, 15.567], [4.499, 6.114, 21.142], [0.362, 0.87, 21.435], [5.406, 9.655, 17.462], [8.119, 10.213, 17.021], [5.85, 7.76, 19.241], [1.787, 9.771, 18.941], [7.214, 2.701, 18.798], [9.43, 7.865, 22.955], [8.774, 2.637, 17.415], [0.365, 7.866, 21.43], [5.617, 7.864, 21.435], [3.029, 6.114, 22.531], [3.028, 2.616, 22.534], [4.178, 7.864, 22.959], [7.204, 6.092, 18.714], [3.03, 9.613, 22.533], [7.022, 2.615, 20.952], [6.985, 0.865, 22.905], [4.57, 7.635, 17.412], [0.383, 1.074, 13.72], [1.939, 2.515, 19.007], [6.025, 4.422, 19.252], [3.083, 0.787, 19.085], [0.554, 6.498, 13.853], [6.176, 2.288, 14.47], [1.87, 10.139, 13.856], [10.306, 3.725, 11.605], [9.263, 3.246, 13.199], [3.657, 5.916, 17.927], [2.16, 1.904, 10.721], [10.489, 5.674, 11.361], [2.973, 8.259, 18.489], [9.195, 5.969, 13.989], [1.815, 9.462, 12.06], [4.037, 6.228, 13.559]]}, "structure_after_r2SCAN": {"cell_angstrom": [10.5, 10.5, 28.0], "elements": "O O O Si O Si Si Si O O O O O O Si O Si Si O O O O O O Si O Si O O Si Si Si O Si O O O Si Si O O O O O O O O Si O O O Si O Si O O O O O O Si O Si O Si O Si O Si O Si O O O O O O O Hf O O O O O O Hf Hf Hf O Hf O Hf O O Hf O O O O O O O O O O Hf O O Hf O O O O Hf O Hf Hf O O O O Hf O Hf O O Hf O O O Hf Hf O O Hf Hf Hf Hf O Hf Hf O O Hf Mg Mg O O Mg Ba O Mg O O Mg O O O Mg Ba", "tags": "1010001111111110011110001100010101011111001110111010111000000010011100001121121121221222111112221212112112221122111122222121122111112122222122211111111111111111", "positions_angstrom": [[5.421, 9.859, 12.168], [4.009, 0.845, 5.636], [2.8, 0.736, 16.277], [4.506, 9.771, 5.751], [3.148, 3.468, 6.103], [2.521, 4.906, 6.7], [6.198, 6.62, 9.995], [9.329, 1.888, 9.655], [3.3, 3.021, 17.123], [3.739, 3.413, 9.938], [3.971, 3.656, 13.384], [0.068, 10.308, 11.943], [5.01, 5.555, 10.258], [1.659, 7.549, 12.259], [2.366, 3.619, 13.475], [4.399, 2.02, 7.996], [7.486, 9.611, 5.942], [5.104, 2.64, 9.311], [7.109, 10.608, 14.349], [1.856, 2.582, 14.678], [8.622, 0.676, 10.442], [7.993, 0.663, 5.801], [10.472, 0.589, 6.186], [8.596, 8.468, 5.528], [4.856, 0.104, 10.833], [6.321, 7.568, 11.271], [9.773, 7.464, 6.084], [3.448, 8.718, 5.04], [9.188, 4.302, 8.213], [2.193, 2.272, 16.228], [3.411, 1.947, 6.698], [6.6, 8.731, 12.458], [0.634, 7.739, 5.194], [3.608, 5.031, 9.655], [2.069, 1.305, 7.357], [8.524, 3.222, 10.296], [1.557, 2.857, 12.248], [9.194, 9.879, 11.229], [1.239, 6.68, 10.936], [6.416, 7.815, 13.768], [2.666, 6.396, 5.992], [0.243, 10.16, 8.581], [9.313, 8.686, 10.095], [6.401, 3.524, 8.848], [2.538, 5.738, 10.565], [9.349, 5.873, 6.011], [5.62, 9.824, 9.636], [8.342, 10.23, 15.25], [1.226, 7.833, 9.723], [8.902, 1.745, 8.079], [5.429, 1.629, 10.53], [9.834, 4.478, 6.725], [7.523, 5.739, 9.675], [9.006, 4.63, 14.16], [0.347, 2.263, 9.975], [1.863, 9.152, 6.88], [10.144, 7.732, 7.661], [6.03, 9.548, 5.169], [9.42, 3.087, 5.92], [0.948, 4.583, 6.874], [9.185, 1.55, 6.479], [3.348, 5.159, 8.057], [7.876, 4.233, 9.214], [7.209, 9.273, 7.505], [2.166, 7.961, 5.766], [3.228, 0.2, 10.884], [10.48, 8.572, 9.004], [8.082, 9.289, 12.22], [1.078, 0.036, 7.241], [4.611, 9.432, 7.349], [5.838, 8.989, 8.303], [5.655, 7.423, 8.692], [5.848, 1.198, 19.204], [6.25, 6.802, 16.678], [1.795, 4.642, 22.765], [1.827, 5.123, 13.67], [3.818, 8.104, 15.326], [4.234, 1.132, 22.815], [7.108, 9.904, 18.628], [8.416, 8.285, 18.442], [1.83, 2.895, 20.808], [0.492, 1.133, 19.156], [1.794, 1.142, 22.761], [7.047, 8.136, 22.766], [6.039, 2.517, 17.028], [5.672, 4.636, 21.292], [0.424, 4.638, 21.289], [8.34, 6.385, 22.389], [0.971, 4.58, 18.998], [9.689, 1.16, 17.48], [8.719, 6.296, 16.838], [1.915, 6.404, 18.72], [0.432, 9.908, 17.15], [4.237, 4.634, 22.816], [5.672, 1.134, 21.293], [9.485, 1.137, 22.817], [8.342, 1.084, 18.997], [1.832, 9.886, 20.807], [7.411, 4.827, 14.643], [9.488, 4.636, 22.815], [9.679, 0.68, 15.094], [0.68, 6.323, 17.182], [9.803, 2.889, 20.999], [0.814, 2.536, 17.054], [0.777, 8.008, 15.307], [8.338, 9.884, 22.391], [9.808, 9.89, 21.002], [4.555, 2.884, 21.002], [7.609, 6.843, 15.13], [8.685, 8.595, 15.416], [7.082, 6.387, 20.806], [9.806, 6.387, 20.996], [0.747, 8.12, 19.12], [4.579, 1.278, 17.619], [8.559, 4.774, 18.835], [9.972, 4.579, 17.358], [8.337, 2.886, 22.392], [4.557, 9.883, 20.999], [7.083, 9.881, 20.808], [7.047, 4.638, 22.762], [1.796, 8.135, 22.759], [2.232, 9.302, 15.531], [1.833, 6.383, 20.803], [10.026, 7.996, 17.08], [10.017, 4.354, 15.382], [4.557, 6.384, 20.999], [0.421, 1.14, 21.292], [5.421, 9.926, 17.307], [8.063, 10.498, 16.858], [5.88, 8.063, 19.088], [1.762, 10.062, 18.778], [7.217, 2.962, 18.637], [9.488, 8.135, 22.812], [8.738, 2.905, 17.23], [0.424, 8.136, 21.287], [5.675, 8.134, 21.292], [3.088, 6.384, 22.388], [3.087, 2.886, 22.39], [4.237, 8.134, 22.816], [7.239, 6.341, 18.591], [3.088, 9.883, 22.39], [7.08, 2.885, 20.809], [7.044, 1.135, 22.762], [4.636, 7.939, 17.24], [0.517, 1.085, 13.683], [1.953, 2.747, 18.87], [6.06, 4.691, 19.099], [3.116, 1.03, 18.97], [0.64, 6.659, 13.9], [6.262, 2.494, 14.335], [2.018, 10.26, 13.822], [10.34, 3.822, 11.507], [9.165, 3.539, 13.013], [3.698, 6.372, 18.04], [2.162, 1.942, 10.655], [10.518, 5.702, 11.05], [2.817, 8.826, 17.609], [9.233, 6.251, 13.849], [1.878, 9.52, 12.072], [4.123, 6.316, 13.378]]}, "run_times": ["melt and quench of 2 cells with the learned potential PET-MAD, 64 runs (160 atoms): 1,922 to 4,741 s each on 4 vCPUs (AMD EPYC, Intel Xeon).", "r²SCAN relaxation, 128 runs (160 atoms): 96 to 1,049 s each on 16 vCPUs (AMD EPYC, Intel Xeon).", "HSE06 single point, 4 runs (160 atoms): 416 to 700 s each on 16 vCPUs (AMD EPYC, Intel Xeon)."]}